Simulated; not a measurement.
{"formula": "K2Tl2MnCl6", "space_group": "C2/m", "property": "magnetic ground state among collinear orders", "method": {"name": "r²SCAN+U+rVV10 (U = 1.7 eV on Mn)", "program": "dft", "known_error": "On oxides and halides with a U in our tests, it told rightly whether a magnet has a net moment or is an antiferromagnet in 158 of 184, missed measured ordered moments by 0.3 μB on average, and gave an order to 10 of 11 that really have none. Its competing phases and elements may have used any of our builds. Put on one zero, their energies agreed within 0.13 meV per atom in nine of ten, but about one magnetic run in fifty ended in another state."}, "notes": ["The moments are spins alone, and a site's is that within a sphere whose radius is about 0.4 of its atom's shortest bond.", "The values with spin–orbit coupling rest on a further run, with no atom moved and the spins started along c. All the others leave it out.", "In our tests on five chlorides and bromides, the gap in r²SCAN with a U was up to 1.5 eV too narrow.", "With spin–orbit coupling a gap in r²SCAN+U+rVV10 is usually too narrow, so it needn't be nearer the real one than the gap without."], "caution": "Some of these results are doubtful; see the notes after them.", "structure": {"cell": {"a": 7.661, "b": 12.405, "c": 7.403, "beta": 108.84}, "sites": [["K", "4g", 0, 0.342, 0], ["Tl", "4h", 0, 0.1841, 0.5], ["Mn", "2a", 0, 0, 0], ["Cl", "4i", 0.1957, 0, 0.7721], ["Cl", "8j", 0.2107, 0.1443, 0.2071]], "relaxed_in": "r²SCAN+U+rVV10 (U = 1.7 eV on Mn)", "starting_structure": "a calculated one from the Alexandria database"}, "values": {"magnetic_order": "antiferromagnetic", "kind_of_order_is_decided_in_this_method": false, "net_moment_μB_per_formula_unit": 0.0, "site_moments_μB": {"Mn": [4.52, -4.52]}, "with_spin_orbit": {"sizes_of_spin_moments_μB": {"Mn": 4.51}}, "without_it_on_the_same_k_points": {"sizes_of_spin_moments_μB": {"Mn": 4.52}}, "list_of_orders": [{"order": "the ground state's order (spins opposed in none of the Mn–Mn pairs at 7.29 Å and all at 7.40 Å)", "energy_meV_per_magnetic_atom": -0.4}, {"order": "spins opposed in half of the Mn–Mn pairs at 7.29 Å and none at 7.40 Å", "energy_meV_per_magnetic_atom": -0.3}, {"order": "spins opposed in all of the Mn–Mn pairs at 7.29 Å and all at 7.40 Å", "energy_meV_per_magnetic_atom": -0.3}, {"order": "spins opposed in all of the Mn–Mn pairs at 7.29 Å and none at 7.40 Å", "energy_meV_per_magnetic_atom": -0.2}, {"order": "parallel spins", "energy_meV_per_magnetic_atom": 0}]}, "ground_state": {"method": "r²SCAN+U+rVV10", "program": "dft", "energy_above_hull_meV_per_atom": 53}, "notes_on_the_results": {"notes": ["By their coarse meshes of k-points, the list's energies can be several meV off.", "The magnetic order is undecided, since the lowest states are too close to rank with confidence. One of them has a net moment of 5.0 μB per formula unit, and the values are for another. Spins are parallel out to 7.29 Å, and opposed in all of the Mn–Mn pairs at 7.40 Å and in none at 7.66 Å. The spins form alternating (001) layers, 7.0 Å apart. With its spins parallel, the net moment is 5.00 μB per formula unit, which counts the spin outside the spheres too. The spins lie 7.3 Å or more apart and hardly couple, so they would be paramagnetic at all but the lowest temperatures.", "This is the lowest state found from six collinear starts. The list's distances and energies, per Mn, are from rougher runs with fewer k-points, on the structure relaxed from parallel spins. With the full k-points, and relaxed only where that promised a gain, this state lies 0.4 meV per Mn below parallel spins. Relaxing this order promised next to no gain, so its structure is the one to which the parallel start relaxed. The gap depends on the order: in r²SCAN+U+rVV10 and on the same k-points, another state, with a net moment of 5.0 μB per formula unit, has a gap that is 0.14 eV narrower. The list leaves out further states, from −0.2 up."]}}